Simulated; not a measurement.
{"formula": "MnZn2Ga", "space_group": "I4/mmm", "property": "Bader charges", "method": {"name": "r²SCAN, with Bader's analysis of the density", "program": "our DFT code", "known_error": "In our tests on over 100 crystals, our DFT code's and VASP's mean charges of an element differed by 0.01 e in the median, and by about 0.3 e at most, in perchlorates, where our DFT code's match a calculation with all the electrons."}, "notes": ["A Bader charge is not an oxidation state: in a salt it's usually smaller, and in an alloy it also counts how the atoms share the space.", "Our own script averages the atoms' charges, and gives any maximum of the density on a bond between two like atoms of a non-metal or metalloid to those atoms.", "Electrons between the atoms, as in an electride, count as an atom's unless the density has a maximum there.", "The remaining notes are on the crystal's structure and ground state.", "r²SCAN can give a metal moments that are too large, or that the real one lacks, and can choose the wrong order."], "structure": {"cell": {"a": 3.736, "c": 8.211}, "sites": [["Mn", "2a", 0, 0, 0], ["Zn", "4d", 0, 0.5, 0.25], ["Ga", "2b", 0, 0, 0.5]], "relaxed_in": "r²SCAN", "starting_structure": "a calculated one from the Alexandria database"}, "values": {"mean_charges_e": {"Mn": 0.41, "Zn": -0.1, "Ga": -0.22}, "mean_basin_volumes_Å3": {"Mn": 13.0, "Zn": 14.2, "Ga": 15.9}}, "ground_state": {"method": "r²SCAN", "program": "our DFT code", "energy_above_hull_meV_per_atom": 42, "magnetic_order": "antiferromagnetic"}, "notes_on_the_results": {"notes": ["The remaining notes are on the crystal's structure and ground state.", "The crystal lies 42 meV per atom above another structure of this formula, one from Alexandria in space group P4/mmm."]}, "run_times": {"this_property": ["Our DFT code, r²SCAN single point with Bader charges (8 atoms, 768 k-points, spin-polarised): 44 s on 4 vCPUs (Intel Xeon)."]}}